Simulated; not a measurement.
{"formula": "C8H14N4S", "space_group": "P-1", "property": "orbital make-up of the electronic states", "method": {"name": "r²SCAN+rVV10, with Löwdin's projections of the states", "program": "our DFT code", "known_error": "In our tests on 61 crystals, our DFT code and VASP agreed within 0.05 eV on a centre and 1 point on a share nine times in ten, but another choice of orbitals often changes a share by 10 to 60% of itself, and typically moves a centre by 0.1 eV, or by 0.3 for an early metal's d and 0.7 for a metal's p."}, "notes": ["Our DFT code projects the states on free atoms' orbitals, made orthogonal by Löwdin's method, and our own script averages over energy, so counts and shares are approximate.", "A shell's centre is the mean energy of the middle 80% of its filled states, over all its element's atoms, and its marks are the means around their 10% and 90% points. Its count includes its share of the bonds, so a formally empty shell has one too.", "Energies are from the valence-band top, and states are counted down to −12 eV. A shell may have gaps between its marks, so its centre is a mean and needn't be a level. Weight in a distant band can pull a mark far out, and the centre too.", "The shares of the highest filled and the lowest empty state are means over any states that are degenerate with them. Those within 0.3 eV can differ, since a flatter band nearby can outweigh that state.", "The rest of the states lies in shells that aren't named, such as most elements' outer s, or in no orbital, as between the atoms.", "The remaining notes are on the crystal's structure and ground state.", "In a crystal of molecules, the gap in r²SCAN+rVV10 was typically 35 to 45% narrower than by G₀W₀ in our tests."], "caution": "Some of these results are doubtful; see the notes after them.", "values": {"filled_shells": {"C 2p": {"electrons_per_atom": 2.8, "centre_eV": -5.14, "lower_mark_eV": -8.6, "upper_mark_eV": -2.7}, "H 1s": {"electrons_per_atom": 0.7, "centre_eV": -5.27, "lower_mark_eV": -9.5, "upper_mark_eV": -2.8}, "N 2p": {"electrons_per_atom": 3.3, "centre_eV": -5.42, "lower_mark_eV": -10.5, "upper_mark_eV": -1.3}, "S 3p": {"electrons_per_atom": 4.4, "centre_eV": -1.48, "lower_mark_eV": -5.2, "upper_mark_eV": -0.1}}, "shares_within_0.3_eV_of_the_valence_band_top_percent": {"S 3p": 59, "N 2p": 30, "C 2p": 8, "H 1s": 1, "the rest": 2}, "shares_within_0.3_eV_of_the_conduction_band_bottom_percent": {"C 2p": 51, "N 2p": 29, "H 1s": 14, "S 3p": 1, "the rest": 6}, "shares_of_the_highest_filled_state_percent": {"S 3p": 60, "N 2p": 30, "C 2p": 8, "H 1s": 1, "the rest": 2}, "shares_of_the_lowest_empty_state_percent": {"C 2p": 49, "N 2p": 30, "H 1s": 15, "the rest": 6}}, "structure": {"cell": {"a": 7.826, "b": 8.036, "c": 9.101, "alpha": 110.23, "beta": 102.81, "gamma": 106.92}, "sites": [["C", "2i", 0.0587, 0.261, 0.0534], ["C", "2i", 0.1048, 0.6941, 0.4568], ["C", "2i", 0.1157, 0.7908, 0.3443], ["C", "2i", 0.1958, 1.0063, 0.4219], ["C", "2i", 0.2637, 0.3576, 0.0839], ["C", "2i", 0.2579, 0.8544, 0.0729], ["C", "2i", 0.3956, 0.408, 0.2576], ["C", "2i", 0.3954, 0.5084, 0.7234], ["H", "2i", 0.0272, 0.7426, 0.5372], ["H", "2i", 0.0387, 0.5374, 0.3848], ["H", "2i", 0.1392, 0.0608, 0.3362], ["H", "2i", 0.1669, 0.0614, 0.5371], ["H", "2i", 0.2504, 0.7385, 0.5412], ["H", "2i", 0.3012, 0.2651, 0.987], ["H", "2i", 0.285, 0.4891, 0.0658], ["H", "2i", 0.3036, 0.943, 0.8878], ["H", "2i", 0.3514, 0.0624, 0.4569], ["H", "2i", 0.3012, 0.4609, 0.5956], ["H", "2i", 0.3649, 0.279, 0.2801], ["H", "2i", 0.3658, 0.5124, 0.3519], ["H", "2i", 0.3602, 0.6156, 0.8091], ["H", "2i", 0.3643, 0.3841, 0.7523], ["N", "2i", 0.0147, 0.8102, 0.8546], ["N", "2i", 0.0544, 0.6767, 0.1866], ["N", "2i", 0.0843, 0.768, 0.0834], ["N", "2i", 0.2081, 0.8798, 0.9339], ["S", "2i", 0.4765, 0.9054, 0.2002]], "relaxed_in": "r²SCAN+rVV10", "starting_structure": "a measured one from the Crystallography Open Database"}, "ground_state": {"method": "r²SCAN+rVV10", "program": "our DFT code", "energy_above_hull_meV_per_atom": 195, "magnetic_order": "none"}, "notes_on_the_results": {"notes": ["What a shell has below the lowest energy that is counted, as in the 2s bands of N, O and F, is left out, so its count can be short. That limit may run through a band here, so the marks and centres of N 2p may depend on it.", "The remaining notes are on the crystal's structure and ground state.", "Its volume ends 10% smaller than in the measured structure from which it began. The calculation leaves out thermal and zero-point expansion."]}, "run_times": {"this_property": ["Our DFT code, r²SCAN+rVV10 single point with density of states (54 atoms, 4×4×4 k-mesh, 448-point k-mesh for the density of states): 1.7 min on 16 vCPUs (AMD EPYC)."]}}